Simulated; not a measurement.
{"formula": "Ti4CuGaN2", "space_group": "P-6m2", "property": "electric field gradients and quadrupole couplings", "method": {"name": "r²SCAN", "program": "dft", "known_error": "In our tests on 74 crystals, 83 quadrupole couplings of various elements lay typically 10% from the measured ones, and within 25% four times in five, though small ones can be far off."}, "notes": ["The gradients are for atoms at rest. Vzz is the tensor's principal value of largest size. A coupling is the size of eQVzz/h, for the isotope's tabulated quadrupole moment Q (Stone, IAEA, INDC(NDS)-0833, 2021). A site's number counts its element's sites in the structure's order."], "caution": "Some of these results are doubtful; see the notes after them.", "values": {"sites": {"Ti1": {"Vzz_1e21_V_per_m2": 1.02, "asymmetry": 0.0, "isotope": "49Ti", "quadrupole_coupling_size_MHz": 6.11, "highest_NQR_line_MHz": 1.31}, "Ti2": {"Vzz_1e21_V_per_m2": 1.9, "asymmetry": 0.0, "isotope": "49Ti", "quadrupole_coupling_size_MHz": 11.3, "highest_NQR_line_MHz": 2.43}, "Cu": {"Vzz_1e21_V_per_m2": -6.71, "asymmetry": 0.0, "Vzz_axis": "along c", "isotope": "63Cu", "quadrupole_coupling_size_MHz": 35.7, "highest_NQR_line_MHz": 17.8}, "Ga": {"Vzz_1e21_V_per_m2": -14.4, "asymmetry": 0.0, "isotope": "69Ga", "quadrupole_coupling_size_MHz": 59.7, "highest_NQR_line_MHz": 29.8}, "N": {"Vzz_1e21_V_per_m2": 0.0}}}, "structure": {"cell": {"a": 2.983, "c": 13.124}, "sites": [["Ti", "2g", 0, 0, 0.335], ["Ti", "2h", "1/3", "2/3", 0.1588], ["Cu", "1a", 0, 0, 0], ["Ga", "1d", "1/3", "2/3", 0.5], ["N", "2i", "2/3", "1/3", 0.2468]], "relaxed_in": "r²SCAN", "starting_structure": "a calculated one from the Open Quantum Materials Database"}, "ground_state": {"method": "r²SCAN", "program": "dft", "energy_above_hull_meV_per_atom": 73, "magnetic_order": "none"}, "notes_on_the_results": {"notes": ["By Löwdin's projections, Cu's d orbitals hold 9.67 electrons, and dxy + dx²−y² − (dxz + dyz)/2 − dz² is +0.05, with z along the axis of Vzz. These counts move charge from anions to cations, so they compare only between sites with like neighbours, and to about 0.03 electron. A positive imbalance makes Vzz more positive, but uneven p orbitals, which aren't counted, often outweigh it.", "At N, Vzz is under 0.005 in size, and is counted as zero.", "At Ti1, Ti2 and Ga, a coarser mesh of k-points may change the gradient by up to a quarter, or by 0.04 × 10²¹ V/m² where it is small."]}, "run_times": {"this_property": ["r²SCAN single point with electric field gradients (8 atoms, 5,103 k-points): 15 s on 16 vCPUs (AMD EPYC).", "r²SCAN single point with electric field gradients (8 atoms, 2,205 k-points): 22 s on 4 vCPUs (AMD EPYC).", "r²SCAN single point (8 atoms, 1,156 k-points): 18 s on 4 vCPUs (AMD EPYC).", "Together these used 6.7 vCPU-minutes."]}}